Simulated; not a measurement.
{"formula": "NiPd6Sb", "space_group": "C2/m", "property": "magnetocrystalline anisotropy and orbital moments", "method": {"name": "r²SCAN with spin–orbit coupling, in the projected form, by second variation, summed by tetrahedra", "program": "dft", "known_error": "On 20 ferromagnetic metals in our tests, given their measured structures and orders, it had the measured easy direction for 16 and the anisotropy constant within a factor of two for 10, but another order can reverse its sign. r²SCAN has no unique form for spins that can tilt. On 60 random magnets with small cells, in the DFT code but with smearing, older PAW data and coarser k-meshes, the spin–orbit part in its multicollinear form, which we trust less, differed from the projected form's by a median of 21%, and had the other sign for 6. In the projected form, second variation came within 10% of self-consistent runs for 56 of the 58 of those that had both."}, "notes": ["These values belong to the calculated collinear order, which may well not be the real one, and another order would have others.", "The anisotropy is for 0 K, and includes the dipolar energy. We haven't tested the orbital moments against measurements.", "An element's sites are numbered as they come in the structure.", "The remaining notes are on the crystal's structure and ground state.", "r²SCAN can give a metal moments that are too large, or that the real one lacks, and can choose the wrong order."], "caution": "The crystal's structure or ground state is in some doubt; see the notes after the results.", "values": {"anisotropy_constant_MJ_per_m3": 0.25, "anisotropy_energy_meV_per_magnetic_atom": 0.19, "easy_axis": "b", "hard_axis": "[0.87 0 1]", "direction_is_clear_of_the_k_point_error": true, "spin_magnetisation_T": 0.15, "orbital_moments_μB": {"spins along b": {"Ni": 0.074, "Pd1": 0.011, "Pd2": 0.003, "Pd3": 0.006}, "spins along [1 0 −0.93]": {"Ni": 0.081, "Pd1": 0.006, "Pd2": 0.005, "Pd3": 0.008}}}, "structure": {"cell": {"a": 8.549, "b": 4.077, "c": 7.852, "beta": 117.49}, "sites": [["Ni", "2a", 0, 0, 0], ["Pd", "4i", 0.236, 0, 0.8753], ["Pd", "4i", 0.2545, 0, 0.372], ["Pd", "4i", 0.4947, 0, 0.7704], ["Sb", "2c", 0, 0, 0.5]], "relaxed_in": "r²SCAN", "starting_structure": "a calculated one from the Alexandria database"}, "ground_state": {"method": "r²SCAN", "program": "dft", "energy_above_hull_meV_per_atom": 38, "magnetic_order": "ferromagnetic", "kind_of_order_is_decided_in_this_method": false}, "notes_on_the_results": {"notes": ["Spin–orbit coupling is added to the collinear state by second variation. In r²SCAN the spin moments within atomic spheres are Ni 1.23, Pd1 0.09, Pd3 0.08 μB.", "The easiest direction is b. Spins along [1 0 −0.93] cost 0.187 meV per magnetic atom more, and along [0.87 0 1], the hardest, 0.396. The barrier between the first two is K = 0.246 MJ/m³, to within about 0.037 from the k-points and how they are summed.", "In meV per magnetic atom, the energy along [1 0 −0.93] less that along b is made of +0.178 from spin–orbit coupling in second variation with smearing, +0.007 from removing the smearing and +0.002 from the dipolar fields between the atoms (without a sample's shape). Half the change in each element's spin–orbit energy is Ni +0.093, Pd +0.080, Sb +0.011. That splits what two elements cause together equally between them, and would add up to the first part if second order were exact.", "Orbital moments are means over a site's atoms, projected on orthogonalised (Löwdin) atomic orbitals, in second variation, and positive where parallel to the atom's spin.", "The anisotropy field 2|K|/M would be 4.2 T and the hardness 3.76, but no field, magnetic hardness or energy product is given as a value where μ₀M is under 0.2 T.", "The dipolar part is summed over the spin density of the run without spin–orbit coupling. It leaves out each atom's field on itself, taking an atom to be all the points that lie nearest to it.", "In its projected form, r²SCAN sees the spin density only along the direction that is being tested, so a tilt of the spins away from that direction has no exchange field.", "The finest k-mesh has 2,592 points. The directions' energies are summed on it by tetrahedra, which have no smearing but converge more slowly with the k-mesh. The density, the spin and orbital moments and the elements' shares have a Gaussian smearing of 0.1 eV. The PAW data and the cutoff, of 528 eV, are the defaults of the DFT code.", "The remaining notes are on the crystal's structure and ground state.", "The magnetic order is undecided, since the lowest states are too close to rank with confidence."]}, "run_times": {"this_property": ["r²SCAN single point (8 atoms, 324 k-points, spin-polarised): 33 s on 8 vCPUs (Intel Xeon).", "NumPy and SciPy, dipolar sum over the spin density: 3 s on 8 vCPUs (Intel Xeon).", "r²SCAN single point with force-theorem magnetic anisotropy, continued from the converged state (8 atoms, 324 k-points, 2,592-point k-mesh for the non-self-consistent bands, spin-polarised): 3.9 min on 8 vCPUs (Intel Xeon).", "Together these used 36 vCPU-minutes."]}}